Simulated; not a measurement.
{"formula": "GeMoO4", "space_group": "I4_1md", "property": "magnetic ordering temperature, exchange couplings and magnons", "method": {"name": "r²SCAN+U (U = 2.7 eV on Mo) fit to collinear orders' energies, with a classical Monte Carlo", "program": "The DFT code and UppASD 6.0.2", "known_error": "On oxides and fluorides with a U it was mostly too low, and came within a quarter of the measured ordering temperature for 7 of 9 in our first test but only 1 of 11 in a second, where it gave 0.1 to 2 times the measured one, and it was far too high for a ferromagnetic iodide."}, "notes": ["The couplings are from the energies of collinear orders, with the relaxed crystal held. 13 runs were made, in cells of up to 24 atoms. The k-meshes have 96 to 192 points.", "The Curie–Weiss temperature is much rougher than an ordering temperature, and can have the wrong sign where couplings compete.", "A coupling's neighbours are the number of such pairs that an atom of its first site has, on average.", "With the same couplings, quantum spins S would have mean-field and Curie–Weiss temperatures (S + 1)/S times as large as these classical ones.", "With a U the couplings and magnons may still be too strong. Classical spins order too low, which can hide that in the temperature.", "The remaining notes are on the crystal's structure and ground state.", "The gap in r²SCAN+U may be too narrow, but a U on Mo or W can also open a gap in a crystal that is really a metal.", "r²SCAN+U can choose the wrong magnetic order, or give one to a crystal that really has none."], "values": {"curie_temperature_K": 133, "mean_field_temperature_K": 234, "curie_weiss_temperature_K": 234, "model_keeps_the_order": true, "magnon_bandwidth_meV": 122, "spin_wave_stiffness_meV_Å2": 52, "exchange_stiffness_pJ_per_m": 0.66, "mean_spins_with_what_they_induce_μB": {"Mo": 2.0}, "chief_couplings": [{"pair": "Mo–Mo", "distance_Å": 3.55, "neighbours": 4, "J_meV": 15.8}, {"pair": "Mo–Mo", "distance_Å": 5.46, "neighbours": 8, "J_meV": 0.5}, {"pair": "Mo–Mo", "distance_Å": 5.59, "neighbours": 4, "J_meV": -0.6}, {"pair": "Mo–Mo", "distance_Å": 6.11, "neighbours": 2, "J_meV": -1.7}, {"pair": "Mo–Mo", "distance_Å": 6.4, "neighbours": 2, "J_meV": -0.39}, {"pair": "Mo–Mo", "distance_Å": 6.4, "neighbours": 2, "J_meV": -0.26}]}, "structure": {"cell": {"a": 6.404, "c": 6.113}, "sites": [["Ge", "4a", 0, 0, 0], ["Mo", "4a", 0, 0, 0.4978], ["O", "8b", 0, 0.304, 0.0169], ["O", "8b", 0, 0.3067, 0.485]], "relaxed_in": "r²SCAN+U (U = 2.7 eV on Mo)", "starting_structure": "a calculated one from the Alexandria database"}, "ground_state": {"method": "r²SCAN+U", "program": "dft", "energy_above_hull_meV_per_atom": 32, "magnetic_order": "ferromagnetic"}, "notes_on_the_results": {"notes": ["They are fitted to E = −Σ J e·e over pairs of unit vectors, so a positive J favours parallel spins. There are 6 couplings, out to 6.4 Å, which take in those of longer bonds. The fit misses the energies by 0.11 meV per spin, where those energies span 61 meV per spin.", "All of one atom's couplings add up to: Mo +60.5 meV.", "In the model this order is stable against every small turn, so no spiral, canting or other order lies lower.", "The magnons are from linear spin-wave theory without anisotropy. Their stiffness is the geometric mean of three principal values that run from 5.1 to 160 meV Å².", "The remaining notes are on the crystal's structure and ground state.", "The gap depends on the magnetic order: on the k-points of the final runs in r²SCAN+U, an order with opposed spins at +10.7 meV per Mo has a gap about 0.5 eV wider than the given order's."]}, "run_times": {"this_property": ["r²SCAN+U single point, 2 runs (12 atoms, 192 k-points, spin-polarised): 16 to 23 s each on 4 vCPUs (AMD EPYC).", "r²SCAN+U single point, 11 runs (24 atoms, spin-polarised): from 14 s (5×5×5 k-mesh) to 29 s (96 k-points) on 16 vCPUs, summing to 3.6 min.", "UppASD, classical Heisenberg Monte Carlo temperature scan with the model's ground state and spin waves (2 spins and 22 couplings per cell, supercells of some thousands of spins): 23 s on 16 vCPUs (AMD EPYC).", "Together these used 66 vCPU-minutes."]}}